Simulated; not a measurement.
{"formula": "CsSrCo2Br8", "space_group": "P-1", "property": "Bader charges", "method": {"name": "r²SCAN+U+rVV10 (U = 2.3 eV on Co), with Bader's analysis of the density", "program": "our DFT code", "known_error": "In our tests on over 100 crystals, our DFT code's and VASP's mean charges of an element differed by 0.01 e in the median, and by about 0.3 e at most, in perchlorates, where our DFT code's match a calculation with all the electrons."}, "notes": ["Sites are numbered by element in the order of the structure's list, and are given only where an element's atoms differ by 0.05 e or more.", "A Bader charge is not an oxidation state: in a salt it's usually smaller, and in an alloy it also counts how the atoms share the space.", "Our own script averages the atoms' charges, and gives any maximum of the density on a bond between two like atoms of a non-metal or metalloid to those atoms.", "The remaining notes are on the crystal's structure and ground state.", "A non-collinear magnetic order, of which none was calculated, may be lower.", "In our tests on five chlorides and bromides, the gap in r²SCAN with a U was up to 1.5 eV too narrow.", "r²SCAN+U+rVV10 can choose the wrong magnetic order, or give one to a crystal that really has none.", "With a U, an order of the d orbitals can distort a crystal far more than it really does."], "structure": {"cell": {"a": 6.855, "b": 6.945, "c": 10.384, "alpha": 107.76, "beta": 90.55, "gamma": 119.02}, "sites": [["Cs", "1a", 0, 0, 0], ["Sr", "1f", 0.5, 0, 0.5], ["Co", "2i", 0.2687, 0.4938, 0.752], ["Br", "2i", 0.0765, 0.8789, 0.3159], ["Br", "2i", 0.2217, 0.7834, 0.6984], ["Br", "2i", 0.3669, 0.6236, 0.0002], ["Br", "2i", 0.4101, 0.5154, 0.3296]], "relaxed_in": "r²SCAN+U+rVV10 (U = 2.3 eV on Co)", "starting_structure": "a calculated one from the Alexandria database"}, "values": {"mean_charges_e": {"Cs": 0.87, "Sr": 1.61, "Co": 1.1, "Br": -0.58}, "charges_of_unlike_sites_e": {"Br1": -0.65, "Br2": -0.66, "Br3": -0.38, "Br4": -0.65}, "mean_basin_volumes_Å3": {"Cs": 39.4, "Sr": 19.8, "Co": 13.8, "Br": 39.6}}, "ground_state": {"method": "r²SCAN+U+rVV10", "program": "our DFT code", "energy_above_hull_meV_per_atom": 96, "magnetic_order": "antiferromagnetic"}, "notes_on_the_results": {"notes": ["The remaining notes are on the crystal's structure and ground state.", "The crystal's relaxation began in space group R-3 with 12 atoms in the primitive cell, and didn't keep that symmetry."]}, "run_times": {"this_property": ["Our DFT code, r²SCAN+U+rVV10 single point with Bader charges (24 atoms, 54 k-points, spin-polarised): 2.1 min on 16 vCPUs (Intel Xeon)."]}}